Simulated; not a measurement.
{"formula": "BaPaTaO6", "space_group": "P-31c", "property": "spin–orbit splittings at the band edges", "method": {"name": "r²SCAN with spin–orbit coupling", "program": "dft", "known_error": "In our tests on 11 semiconductors with no atom heavier than tellurium, r²SCAN's split-off energies were typically 5% under the measured ones (in Carrier and Wei, arXiv:cond-mat/0403409), while its gaps are usually too narrow, and its spin splittings have had only one test against measurement (Sakano et al., arXiv:1205.3005)."}, "notes": ["The bands, and so the gap, were made self-consistent with spin–orbit coupling, with no atom moved.", "The crystal has an inversion, which with time reversal keeps every level twofold, so no band's spins are split.", "The remaining notes are on the crystal's structure and ground state.", "Few compounds of Pa have been made, so a missing competing phase is likelier than usual.", "Where empty 5f levels set the gap, that in r²SCAN can be far narrower than a hybrid functional's, and we haven't tested it against measurement.", "With spin–orbit coupling a gap in r²SCAN is usually too narrow, so it needn't be nearer the real one than the gap without."], "structure": {"cell": {"a": 5.678, "c": 11.064}, "sites": [["Ba", "2b", 0, 0, 0], ["Pa", "2c", "1/3", "2/3", 0.25], ["Ta", "2d", "2/3", "1/3", 0.25], ["O", "12i", 0.0232, 0.3944, 0.6503]], "relaxed_in": "r²SCAN", "starting_structure": "a calculated one from the Alexandria database"}, "values": {"r²SCAN_gap_without_the_coupling_eV": 3.85, "r²SCAN_gap_with_the_coupling_eV": 3.54, "valence_top_at": "K", "conduction_bottom_at": "Γ", "valence_spin_splitting_meV": 0, "valence_spin_splitting_coefficient_α_eV_Å": 0, "conduction_spin_splitting_meV": 0, "conduction_spin_splitting_coefficient_α_eV_Å": 0}, "ground_state": {"method": "r²SCAN", "program": "dft", "energy_above_hull_meV_per_atom": 56, "magnetic_order": "none"}, "notes_on_the_results": {"notes": ["Without the coupling, neither edge is a threefold level that lies clear of the other bands, so no split-off energy is given."]}, "run_times": {"this_property": ["r²SCAN+SOC single point with band energies (18 atoms, 32 k-points, with a search for the band edges over many further k-points): 11 s on 16 vCPUs (Intel Xeon)."]}}